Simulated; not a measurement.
{"property": "charge levels of a point defect", "host": "bixbyite Sc₂O₃", "formula": "Sc2O3", "space_group": "Ia-3", "defect": "Si on a site of Sc", "symbol": "Si_Sc", "method": "The defects' values and the gaps are calculated by DFT, and not measured. The main ones are the hybrid HSE06's, with PBE0's and r²SCAN's beside them where those were obtained. The program is the DFT code, a plane-wave PAW code, at 420 eV, with one mean-value k-point in each supercell. In every functional the cell is held at r²SCAN's lattice, and the host's sites and the distances between them are r²SCAN's. At each charge r²SCAN relaxed many starts in the small cell (sites, bonds made or broken, spins and random moves), and the best of those in the main cell. HSE06 then relaxed the best few at the charges that might be stable, with further starts where a carrier might settle on one atom. PBE0, whose gap is wider, relaxed HSE06's lowest states again. Charged cells have Kumagai and Oba's correction (Phys. Rev. B 89, 195205), by our own code, with the static permittivity. Band edges are the perfect crystal's in the same functional, a hybrid's from a coarse mesh plus r²SCAN's change to a fine one, and they aren't shifted to the measured gap. As a check of the size, r²SCAN's lowest structures were relaxed again in the large cell. There is no spin–orbit coupling, dispersion term or vibrational energy. Each run's spin is collinear and fixed. Open shells with no net spin were tried only on dangling bonds in a covalent crystal, or where some moments had turned over by themselves. Holes on separate anions were mostly tried only with parallel spins, so their net spin is undecided.", "known_error": "Against 60 measured levels of pairs, most of them in Si and none a deep one in an oxide, this method's HSE06 missed by 0.09 eV on average and by at most 0.42, so close levels or spins may be in the wrong order, and 14 of the 60 came out metastable or at or beyond a band's edge. Against 18 measured binding energies HSE06 missed by 0.21 eV on average and by at most 0.74, nearly always binding too strongly. Other functionals' values weren't checked against measurements. Levels in wide-gap oxides and nitrides are probably less sure, since they move with the share of exact exchange. The large cell moved about 95% of r²SCAN's levels and bindings by 0.09 eV or less, though it tends to move a layered host's further. Searching 61 defects again, with three times the random moves, found a lower state in HSE06 for 5 of them, by 0.2 to 0.5 eV, and at 7 of 183 stable charges.", "definitions": "Each charge has the lowest sites, shape and spin that were found for it, so a level may join states on unlike sites. Levels are thermodynamic. Stable charges, structures and unlabelled values are HSE06's. A level at or just beyond an edge is of a localised state, and may lie inside the real gap, above all where HSE06's is too narrow. Another functional's values are for the same charges, from its own valence band, and may lie outside its own gap. They're left out where no such state was obtained in it, or its lowest isn't counted. A state isn't counted if a carrier has over 30% of its weight spread on the far half of the atoms, so shallow, hydrogen-like levels are missing, and such a donor or acceptor shows as charged across the gap. Nor is one in which the host breaks down at an extreme charge, by joining its anions with more holes than the parts bring or by further atoms leaving their sites, though most that have a milder charge's shape do count, as do most pairs with v_O at +2. Such states weren't searched in full. A state's energy is its cell's less the perfect cell's, with its electrons exchanged at the valence band's top and no reservoir for its atoms. Its nearest atoms are in Å from its middle. An atom's moment is the spin in its share of the cell, which can be a neighbour's dangling bond's. A small v is a vacancy.", "band_gap_eV": {"HSE06": 5.7, "PBE0": 6.45, "r2SCAN": 4.44}, "stable_charges_in_HSE06": [1, -1], "charge_transition_levels": [{"transition": "(+1/-1)", "above_valence_band_eV": {"HSE06": 5.08, "PBE0": 5.47, "r2SCAN": 4.31, "r2SCAN_in_the_large_cell": 4.31}, "below_conduction_band_in_HSE06_eV": 0.61}], "levels_of_metastable_charges_between": [{"transition": "(+1/0)", "above_valence_band_eV": {"HSE06": 5.36, "PBE0": 5.74, "r2SCAN": 4.43, "r2SCAN_in_the_large_cell": 4.43}, "below_conduction_band_in_HSE06_eV": 0.34}, {"transition": "(0/-1)", "above_valence_band_eV": {"HSE06": 4.81, "PBE0": 5.19, "r2SCAN": 4.19, "r2SCAN_in_the_large_cell": 4.18}, "below_conduction_band_in_HSE06_eV": 0.89}], "states": [{"method": "HSE06", "charge": 1, "stable_for_fermi_levels_eV": [0.0, 5.08], "net_spin_μB": 0, "structure": "One Si lies on a 6-fold site of Sc, with 6 O at 1.85 Å.", "energy_eV": {"HSE06": 1499.896}, "of_which_Kumagai_Oba_correction_eV": 0.03, "nearest_atoms": ["Si 0.00 0.00 0.00", "O -1.21 -1.19 0.73", "O -1.19 0.73 -1.21", "O -0.73 1.21 1.20", "O 0.73 -1.21 -1.19", "O 1.20 -0.73 1.21", "O 1.21 1.20 -0.73"], "next_state_found": {"method": "HSE06", "higher_by_eV": {"HSE06": 0.11}, "net_spin_μB": 0, "structure": "One Si lies 0.30 Å from a 6-fold site of Sc, with 4 O at 1.68 to 1.69 Å."}}, {"method": "HSE06", "charge": 0, "stable_for_fermi_levels_eV": null, "net_spin_μB": 1, "structure": "One Si lies 0.34 Å from a 6-fold site of Sc, with 4 O at 1.66 to 1.69 Å. Its largest moments, in μB, are 0.29 on Sc and 0.27 on Sc.", "energy_eV": {"HSE06": 1505.253}, "of_which_Kumagai_Oba_correction_eV": 0}, {"method": "HSE06", "charge": -1, "stable_for_fermi_levels_eV": [5.08, 5.7], "net_spin_μB": 0, "structure": "One Si lies between the sites, with 3 O at 1.68 to 1.69 Å and 2 Sc at 2.74 to 2.76 Å. A 6-fold site of Sc is empty, 1.26 Å from the Si.", "energy_eV": {"HSE06": 1510.06}, "of_which_Kumagai_Oba_correction_eV": 0.143, "nearest_atoms": ["Si -0.29 -0.44 0.34", "O -0.73 -0.94 -1.20", "O 1.32 -0.89 0.46", "O -0.99 1.04 0.74", "O 2.02 1.33 -1.77", "O 1.65 1.76 1.22", "O -1.01 1.74 -1.95", "Sc 0.54 -2.34 2.13", "Sc -2.18 -2.37 -0.22", "Sc -2.07 -0.07 2.45"], "next_state_found": {"method": "HSE06", "higher_by_eV": {"HSE06": 0.31}, "net_spin_μB": 0, "structure": "One Si lies between the sites, with 4 O at 1.76 to 1.85 Å and 2 Sc at 2.77 Å. A 6-fold site of Sc is empty, 1.05 Å from the Si."}}, {"method": "HSE06", "charge": -2, "stable_for_fermi_levels_eV": null, "net_spin_μB": 1, "structure": "One Si lies 0.99 Å from a 6-fold site of Sc, with 2 O at 1.70 to 1.72 Å. Its largest moments, in μB, are 0.49 on Si.", "energy_eV": {"HSE06": 1515.763}, "of_which_Kumagai_Oba_correction_eV": 0.487}, {"method": "HSE06", "charge": -3, "stable_for_fermi_levels_eV": null, "net_spin_μB": 0, "structure": "One Si lies 0.86 Å from a 6-fold site of Sc, with 2 O at 1.75 to 1.78 Å.", "energy_eV": {"HSE06": 1521.493}, "of_which_Kumagai_Oba_correction_eV": 1.015}, {"method": "HSE06", "charge": -4, "stable_for_fermi_levels_eV": null, "net_spin_μB": 1, "structure": "One Si lies between the sites, with 3 O at 1.70 to 1.75 Å and 3 Sc at 2.62 to 2.74 Å. A 6-fold site of Sc is empty, 1.25 Å from the Si. No atom near it has a moment of 0.1 μB.", "energy_eV": {"HSE06": 1527.777}, "of_which_Kumagai_Oba_correction_eV": 1.567}, {"method": "HSE06", "charge": -5, "stable_for_fermi_levels_eV": null, "net_spin_μB": 0, "structure": "One Si lies between the sites, with 3 O at 1.70 to 1.77 Å and 3 Sc at 2.60 to 2.74 Å. A 6-fold site of Sc is empty, 1.26 Å from the Si. Of the host's other atoms, these have drawn together: Sc–Sc from 3.75 to 3.09 Å.", "energy_eV": {"HSE06": 1533.868}, "of_which_Kumagai_Oba_correction_eV": 2.375}], "search": {"charges_tried": [-5, -4, -3, -2, -1, 0, 1], "r2SCAN_relaxations_in_the_small_cell": 438, "r2SCAN_relaxations_in_the_main_cell": 44, "HSE06_relaxations": 24}, "host_crystal": {"lattice": "relaxed in r²SCAN", "primitive_cell_Å": ["4.9176 4.9176 4.9176", "4.9176 -4.9176 -4.9176", "-4.9176 4.9176 -4.9176"], "atoms_Å": ["Sc 0.0000 0.0000 0.0000", "Sc 0.0000 4.9176 0.0000", "Sc 0.0000 0.0000 -4.9176", "Sc 4.9176 0.0000 0.0000", "Sc -2.1054 4.9176 -2.4588", "Sc 7.0231 0.0000 -2.4588", "Sc 2.1054 0.0000 -2.4588", "Sc 2.8122 4.9176 -2.4588", "Sc 2.4588 2.8122 0.0000", "Sc 2.4588 2.1054 -4.9176", "Sc 7.3764 2.1054 0.0000", "Sc -2.4588 2.8122 -4.9176", "Sc 0.0000 2.4588 -7.0231", "Sc 4.9176 2.4588 2.1054", "Sc 4.9176 2.4588 -2.8122", "Sc 0.0000 2.4588 -2.1054", "O 0.9392 1.3915 -3.6275", "O 3.9784 3.5261 -1.2901", "O -0.9392 3.5261 -3.6275", "O 5.8568 1.3915 -1.2901", "O 0.9392 8.4438 -1.2901", "O 3.9784 -3.5261 -3.6275", "O -0.9392 6.3091 -1.2901", "O 5.8568 -1.3915 -3.6275", "O 1.2901 5.8568 -3.5261", "O 3.6275 -0.9392 -1.3915", "O 1.2901 3.9784 -1.3915", "O 3.6275 0.9392 -3.5261", "O 3.6275 5.8568 3.5261", "O 1.2901 -0.9392 -8.4438", "O 3.6275 3.9784 1.3915", "O 1.2901 0.9392 -6.3091", "O 1.3915 6.2077 0.9392", "O 3.5261 -1.2901 -5.8568", "O 3.5261 6.2077 -0.9392", "O 1.3915 -1.2901 -3.9784", "O 3.5261 3.6275 -3.9784", "O 1.3915 1.2901 -0.9392", "O 1.3915 3.6275 -5.8568", "O 3.5261 1.2901 0.9392"], "static_permittivity_in_r2SCAN_xx_yy_zz": [15.6, 15.6, 15.6], "supercells": {"small": {"atoms": 80, "nearest_image_Å": 9.8}, "main": {"atoms": 160, "nearest_image_Å": 13.9, "matrix": [[1, 2, 1], [-2, -1, -1], [-1, 0, 1]], "k_point": [-0.02, -0.23, 0.5]}, "large": {"atoms": 320, "nearest_image_Å": 17}}}, "notes_on_the_results": {"notes_with_values_in_HSE06_unless_they_name_another_method": ["In HSE06 the host traps a hole by itself, 0.19 eV from the band's edge, so a further one that a defect holds no more than 0.05 eV deeper isn't counted."]}, "run_times": ["search of many r²SCAN relaxations, four at a time, in the small cell, 7 runs (80 atoms): 877 to 2,017 s each on 16 vCPUs (AMD EPYC, Intel Xeon).", "r²SCAN relaxation, in the main cell, 45 runs: 52 to 550 s each on 8 vCPUs (AMD EPYC, Intel Xeon).", "HSE06 band edges, in the primitive cell (40 atoms): 11 s on 32 vCPUs (AMD EPYC).", "r²SCAN band edges, in the primitive cell, 2 runs (40 atoms): 11 to 17 s each on 32 vCPUs (AMD EPYC).", "HSE06 relaxation, in the main cell, 25 runs: 6 to 20 s each on one H100.", "r²SCAN relaxation, in the large cell, 7 runs: 5 to 15 s each on one H100.", "PBE0 relaxation, in the main cell, 7 runs: 6 to 10 s each on one H100.", "PBE0 band edges, in the primitive cell (40 atoms): 13 s on 32 vCPUs (AMD EPYC)."]}